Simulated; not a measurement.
{"formula": "K2ZrSi3O9", "space_group": "P6_3/m", "property": "point defect", "of": {"defect": "Si on Zr's site"}, "method": {"name": "HSE06 supercell at one k-point, with the atoms held where r²SCAN left them after a search in PBEsol, and corrected for its size", "program": "VASP 6.6.1, with our DFT code for the band gap and the permittivities, and pydefect 0.10.1 for the correction", "known_error": "This sort of defect wasn't checked systematically, but donors' levels deeper than 0.1 eV were 0.3 eV from measured ones on average, and anion vacancies' 0.5 eV; it binds localised holes less deeply than our study in r²SCAN, by up to 2 eV in the widest gaps."}, "notes": ["Charges from +2 to −2 were calculated, in a supercell of 90 atoms whose images lie 10.2 Å apart. There, at one mean-value k-point, away from Γ, VASP relaxed 18 defect structures with PBEsol, and then, with r²SCAN, the best at each charge that the defect held. A relaxation stops, often at its first step in the second functional, once it is predicted to gain under 4 meV more in the first or 8 meV in the second, and that gain is counted. One that runs out of steps may have up to 50 meV left. The size correction (after Kumagai and Oba) uses a static permittivity of 8.8 to 9.4 by axis.", "An electron that might trap itself beside it wasn't sought.", "The remaining notes are on the crystal's structure and ground state.", "The gap in r²SCAN is typically 20 to 30% too narrow, by our tests."], "caution": "Some of these results are doubtful; see the notes after them.", "values": {"stable_charges": null, "transition_levels": null}, "structure": {"cell": {"a": 6.927, "c": 10.242}, "sites": [["K", "4f", "1/3", "2/3", 0.0547], ["Zr", "2b", 0, 0, 0], ["Si", "6h", 0.3859, 0.1241, 0.25], ["O", "6h", 0.4841, 0.3949, 0.25], ["O", "12i", 0.0161, 0.7611, 0.6167]], "relaxed_in": "r²SCAN", "starting_structure": "a measured one from the Crystallography Open Database"}, "ground_state": {"method": "r²SCAN", "program": "our DFT code", "energy_above_hull_meV_per_atom": 0, "magnetic_order": "none"}, "notes_on_the_results": {"notes": ["VASP then ran HSE06 on three of the defect's structures and on the perfect cell, with the atoms held. Those are the states that were stable in r²SCAN or might become so, and the hybrid hasn't tested any other charge. The valence-band top is the perfect cell's highest level, moved by r²SCAN's step from its k-point to the true top, and the gap of 6.7 eV is HSE06's by our DFT code.", "Its levels in HSE06 aren't settled, since the study in r²SCAN, with self-interaction taken out, traps a hole on it, and the hybrid binds it less than that study does, and by under 0.6 eV if at all, on a structure from that study.", "Counting from the valence-band top, the study from r²SCAN's energies, in the same gap, has (+1/0) at 1.41 eV. That study's energy at a charge of +1 isn't plain r²SCAN's, whose self-interaction tends to spread a carrier. The trapped hole's energy is taken from its orbital, as calculated in the same structure without that carrier.", "These further numbers aren't settled. By HSE06's own states, at +1, 0 and −2, (+1/0) lies 0.57 eV above the valence-band top."]}, "run_times": {"this_property": ["Our DFT code, r²SCAN single point (30 atoms, 48 k-points): 14 s on 4 vCPUs (Intel Xeon 6975P-C).", "Our DFT code, HSE06 single point with band energies (30 atoms, 18 k-points, bands at 1 k-point): 97 s on 16 vCPUs (Intel Xeon).", "Our DFT code, r²SCAN single point with band energies (30 atoms, 75 k-points, bands at 4 k-points): 9 s on 16 vCPUs (Intel Xeon).", "Our DFT code, r²SCAN DFPT Γ-point phonons, permittivity and Born charges with their ground state (30 atoms, 48 k-points, further k-points of its own for the field's response): 2.6 min on 16 vCPUs (Intel Xeon).", "pydefect, finite-size charge corrections, 22 runs: 2 to 5 s each on 4 vCPUs, summing to 62 s.", "Its runs, timed or not, include those on the perfect crystal, and the semilocal search for the defect's structures."]}}